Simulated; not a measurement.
{"material": "amorphous SiO₂/largely crystalline HfO₂ with an oxide layer of 50% Ba and 50% Y", "family": "dipole layers between amorphous silica and largely crystalline hafnia", "design": {"dopant": "Y", "codopant": "Ba", "share": 50}, "added_cations_1e14_per_cm2": {"Ba": 3.63, "Y": 3.63}, "method": "Learned potentials made this structure. NEP89 quenched the two films, and PET-MAD relaxed them, and then, with every mass set to 25 u, melted the middle of the stack at 5000 K, held it at 3200 K for 4.5 ps, cooled it to 1400 K in 9 ps and then to 100 K, and relaxed it. r²SCAN at 500 eV (PAW, Γ point, dipole correction) then relaxed it for up to 12 steps, towards 0.12 eV/Å. Atoms tagged 0 stayed where the potentials put them, and those tagged 2 moved as one body. The undoped stacks' and crystalline oxides' values were calculated beforehand in the DFT code, with the same PAW files. A threshold shift is the vacuum step of a blank, which is the same stack with a layer of HfO₂, less this stack's.", "check_against_measurements": "This method missed its check: for six elements, differences between mean shifts were 0.32 V off, where 0.25 was allowed and predicting no change gives 0.44. That supports a large change's direction, and not its size. The other quantities are unchecked. No measured shift was compared for Ba. Measured with Y alone, in other stacks: −0.14 V for 0.1 nm of its oxide, and −0.22 V for 0.7 nm (Zheng et al., IEEE Transactions on Electron Devices, 2022).", "limits": "There is no silicon channel, gate metal or fixed charge, and the layer was put at the interface by hand. The potentials have no explicit long-range electrostatics. PET-MAD's energies favour large dipoles more than r²SCAN's do, so it probably exaggerates differences between layers. The slab's free faces can set its gap. The melt's height is fixed by an assumed volume for each oxide, which the added thickness mostly repeats.", "note": "This is one small glass. Its step scatters from glass to glass by 0.6 to 1.2 V, depending on the layer, so only the mean of many is a prediction. A state's shares are as the DFT code divides it among the atoms, and another division would give other shares.", "zero_of_the_shifts": "The blank only adds HfO₂ to HfO₂, which should shift nothing, yet its vacuum step lies 0.26 ± 0.05 V from that of the stack with no layer, for an unknown cause. So the zero of these shifts is unsure by about that much, and those from the blank were mostly more negative than the measured ones.", "threshold_shift_of_all_cells_V": {"mean": -1.091, "standard_error": 0.063, "cells": 128, "mean_from_the_stack_with_no_layer": -0.827}, "r2SCAN": {"vacuum_step_hafnia_less_silica_eV": -0.059, "slab_gap_eV": 3.798, "highest_filled_state_shares": {"Si": 0.0, "O": 0.9, "Hf": 0.01, "Y": 0.04, "Ba": 0.05}, "lowest_empty_state_shares": {"Si": 0.16, "O": 0.68, "Hf": 0.01, "Y": 0.04, "Ba": 0.11}, "threshold_shift_V": -1.858, "largest_force_left_eV_per_angstrom": 0.108, "dopants": {"Ba": {"effective_coordination_number": 5.33, "oxygen_bond_angstrom": 2.651, "share_of_its_oxygens_on_Si": 0.68, "share_of_its_oxygens_on_Hf": 0.32}, "Y": {"effective_coordination_number": 5.83, "oxygen_bond_angstrom": 2.294, "share_of_its_oxygens_on_Si": 0.33, "share_of_its_oxygens_on_Hf": 0.71}}, "Si_O_Si_bridges": 42, "oxygens_on_one_Si": 12, "O_O_bonds": 0}, "structure_from_the_learned_potentials": {"cell_angstrom": [10.5, 10.5, 29.0], "elements": "Si Si O O Si O Si O O O O O Si O O O Si O O O O Si O O Si O O O O O Si O O O O O O Si O O Si O O O Si O O O O O O Si O Si O O O Si O Si Si O Si Si Si Si Si O Si O Si O O O O Hf O Hf O O Hf O O Hf Hf Hf O Hf Hf O Hf O O O O O O O O Hf Hf O O O Hf Hf O Hf O O O O O Hf O O Hf Hf O O O Hf O O O O O Hf O O O Hf Hf O O O O Hf Hf Hf O O O O O O Y Ba O Y O Ba O O O Ba O Ba O Y O Y", "tags": "111011001010100101001111001110011000111011100111001000000111101000000110222122221111121121111222212122212212221121122211112111211122212211212121111111111111111111", "positions_angstrom": [[10.151, 9.198, 12.442], [8.873, 3.984, 12.943], [9.545, 7.681, 12.378], [8.092, 8.083, 7.507], [0.032, 2.017, 8.495], [7.497, 6.465, 10.989], [3.524, 4.917, 7.533], [3.116, 3.634, 6.588], [1.545, 9.969, 9.769], [4.098, 6.416, 5.041], [4.221, 3.397, 11.053], [0.769, 2.7, 5.612], [6.29, 9.293, 16.533], [2.774, 8.664, 6.011], [2.64, 6.227, 7.174], [10.076, 0.433, 8.385], [5.498, 5.743, 5.673], [0.165, 1.87, 10.164], [1.29, 6.825, 5.085], [4.812, 10.078, 5.605], [3.906, 8.785, 10.298], [4.066, 4.937, 10.412], [10.202, 3.376, 13.651], [3.521, 0.888, 10.545], [6.309, 0.128, 5.799], [5.06, 5.32, 7.18], [9.646, 7.229, 9.857], [3.17, 5.618, 11.519], [3.222, 4.582, 9.066], [6.863, 2.955, 7.242], [2.055, 2.389, 6.568], [5.175, 2.07, 8.965], [6.825, 9.21, 18.125], [10.346, 6.828, 7.426], [1.585, 2.335, 8.126], [8.13, 5.674, 8.52], [7.537, 9.596, 15.591], [7.4, 2.436, 10.838], [7.724, 1.609, 9.462], [6.619, 6.899, 5.617], [0.116, 0.158, 9.931], [9.598, 9.79, 13.845], [9.507, 5.12, 11.87], [3.594, 10.123, 8.04], [2.75, 7.057, 5.78], [7.174, 3.925, 10.266], [5.42, 5.658, 9.859], [6.058, 1.699, 11.418], [6.418, 1.572, 5.04], [9.166, 7.465, 5.185], [7.866, 4.352, 14.102], [3.431, 10.082, 6.434], [10.021, 4.987, 5.675], [7.791, 7.989, 5.9], [2.642, 0.963, 6.07], [6.151, 4.342, 5.066], [6.517, 0.387, 7.384], [0.292, 2.834, 15.126], [1.241, 9.325, 12.525], [3.185, 9.987, 9.624], [4.718, 1.952, 10.507], [9.66, 3.036, 7.595], [7.031, 5.447, 9.792], [9.029, 7.041, 8.347], [10.364, 6.546, 5.815], [6.956, 3.012, 5.609], [6.589, 1.735, 8.27], [8.534, 3.008, 5.213], [9.867, 3.431, 6.02], [9.677, 10.009, 11.065], [9.082, 6.626, 11.286], [7.341, 9.453, 5.347], [6.038, 7.406, 23.954], [8.43, 9.155, 21.947], [3.23, 0.405, 23.901], [8.202, 5.669, 19.82], [5.709, 2.156, 22.143], [9.847, 0.402, 22.432], [6.038, 0.406, 23.954], [3.181, 9.157, 21.944], [0.42, 7.343, 18.676], [7.122, 3.914, 19.912], [4.418, 2.206, 18.403], [2.914, 2.264, 19.81], [0.361, 3.951, 18.518], [7.182, 9.155, 23.531], [9.597, 7.45, 20.241], [8.303, 2.085, 19.797], [4.596, 7.406, 22.427], [10.211, 1.379, 15.597], [2.849, 9.195, 19.899], [1.862, 0.488, 19.808], [4.336, 7.346, 20.285], [5.709, 5.655, 22.142], [3.18, 2.157, 21.945], [0.788, 0.402, 23.957], [3.18, 5.659, 21.945], [5.4, 0.169, 16.578], [8.478, 3.906, 23.906], [5.554, 7.333, 18.624], [1.934, 5.653, 23.532], [6.038, 3.907, 23.956], [0.459, 9.154, 22.144], [0.887, 8.681, 15.654], [7.183, 5.655, 23.532], [1.933, 2.153, 23.532], [9.608, 3.965, 20.26], [7.183, 2.154, 23.532], [0.788, 3.904, 23.96], [3.229, 3.905, 23.9], [6.913, 5.776, 18.139], [6.23, 3.806, 16.513], [8.43, 2.157, 21.948], [5.724, 3.928, 18.452], [1.786, 7.372, 20.194], [3.23, 7.406, 23.903], [9.846, 7.403, 22.432], [4.597, 3.906, 22.428], [4.305, 0.446, 20.342], [1.758, 3.96, 20.097], [9.608, 2.281, 18.295], [2.964, 5.629, 19.835], [0.458, 5.653, 22.145], [4.287, 9.15, 18.483], [9.499, 5.664, 18.223], [7.073, 7.462, 20.0], [0.458, 2.154, 22.147], [5.573, 0.471, 18.768], [6.923, 1.96, 18.276], [1.644, 8.886, 18.229], [0.79, 7.403, 23.957], [1.935, 9.152, 23.531], [9.846, 3.903, 22.433], [4.38, 5.637, 18.315], [8.479, 7.406, 23.907], [8.479, 0.404, 23.905], [7.059, 0.294, 20.129], [8.303, 9.189, 19.753], [4.598, 0.407, 22.429], [9.408, 8.689, 15.691], [5.708, 9.156, 22.141], [9.567, 0.311, 20.174], [8.43, 5.658, 21.947], [4.324, 3.939, 20.277], [9.498, 8.891, 17.883], [1.773, 2.498, 14.493], [0.613, 0.555, 17.976], [7.576, 1.748, 15.567], [8.42, 2.647, 12.061], [1.384, 0.02, 14.454], [1.561, 5.722, 18.229], [3.772, 2.287, 15.969], [5.408, 7.937, 16.453], [2.25, 0.398, 16.535], [10.354, 3.96, 16.216], [3.527, 8.005, 12.512], [3.352, 9.65, 14.437], [1.631, 3.478, 11.877], [1.76, 2.546, 18.044], [8.178, 5.143, 16.267], [8.812, 6.935, 15.454], [3.137, 8.969, 16.448]]}, "structure_after_r2SCAN": {"cell_angstrom": [10.5, 10.5, 29.0], "elements": "Si Si O O Si O Si O O O O O Si O O O Si O O O O Si O O Si O O O O O Si O O O O O O Si O O Si O O O Si O O O O O O Si O Si O O O Si O Si Si O Si Si Si Si Si O Si O Si O O O O Hf O Hf O O Hf O O Hf Hf Hf O Hf Hf O Hf O O O O O O O O Hf Hf O O O Hf Hf O Hf O O O O O Hf O O Hf Hf O O O Hf O O O O O Hf O O O Hf Hf O O O O Hf Hf Hf O O O O O O Y Ba O Y O Ba O O O Ba O Ba O Y O Y", "tags": "111011001010100101001111001110011000111011100111001000000111101000000110222122221111121121111222212122212212221121122211112111211122212211212121111111111111111111", "positions_angstrom": [[10.422, 9.165, 12.414], [9.016, 4.003, 12.891], [9.724, 7.676, 12.361], [8.092, 8.083, 7.507], [0.031, 2.007, 8.49], [7.604, 6.426, 11.041], [3.524, 4.917, 7.533], [3.116, 3.634, 6.588], [1.605, 9.984, 9.728], [4.098, 6.416, 5.041], [4.3, 3.478, 11.039], [0.769, 2.7, 5.612], [6.698, 9.545, 16.445], [2.774, 8.664, 6.011], [2.64, 6.227, 7.174], [10.106, 0.42, 8.373], [5.498, 5.743, 5.673], [0.169, 1.867, 10.148], [1.29, 6.825, 5.085], [4.812, 10.078, 5.605], [4.085, 8.929, 10.304], [4.127, 5.011, 10.402], [10.3, 3.263, 13.56], [3.487, 0.998, 10.521], [6.309, 0.128, 5.799], [5.06, 5.32, 7.18], [9.671, 7.248, 9.832], [3.242, 5.708, 11.499], [3.258, 4.615, 9.076], [6.863, 2.955, 7.242], [2.055, 2.389, 6.568], [5.176, 2.088, 8.949], [7.252, 9.471, 18.026], [10.346, 6.828, 7.426], [1.585, 2.335, 8.126], [8.13, 5.674, 8.52], [7.952, 9.836, 15.512], [7.411, 2.454, 10.83], [7.727, 1.61, 9.456], [6.619, 6.899, 5.617], [0.176, 0.153, 9.917], [9.966, 9.874, 13.785], [9.676, 5.103, 11.783], [3.594, 10.123, 8.04], [2.75, 7.057, 5.78], [7.164, 3.926, 10.232], [5.478, 5.74, 9.856], [6.061, 1.719, 11.399], [6.418, 1.572, 5.04], [9.166, 7.465, 5.185], [8.096, 4.542, 14.042], [3.431, 10.082, 6.434], [10.021, 4.987, 5.675], [7.791, 7.989, 5.9], [2.642, 0.963, 6.07], [6.151, 4.342, 5.066], [6.517, 0.387, 7.384], [0.598, 2.924, 15.009], [1.513, 9.235, 12.432], [3.234, 10.048, 9.638], [4.727, 2.01, 10.498], [9.66, 3.036, 7.595], [7.078, 5.466, 9.819], [9.029, 7.041, 8.347], [10.364, 6.546, 5.815], [6.956, 3.012, 5.609], [6.589, 1.735, 8.27], [8.534, 3.008, 5.213], [9.867, 3.431, 6.02], [9.82, 9.97, 11.076], [9.202, 6.63, 11.286], [7.341, 9.453, 5.347], [6.5, 7.668, 23.855], [8.892, 9.417, 21.848], [3.692, 0.667, 23.802], [8.664, 5.932, 19.726], [6.171, 2.418, 22.044], [10.309, 0.664, 22.333], [6.499, 0.668, 23.855], [3.643, 9.419, 21.846], [0.88, 7.598, 18.578], [7.583, 4.18, 19.828], [4.844, 2.456, 18.292], [3.359, 2.521, 19.714], [0.803, 4.201, 18.435], [7.644, 9.417, 23.432], [10.059, 7.696, 20.139], [8.754, 2.341, 19.715], [5.058, 7.668, 22.328], [10.631, 1.466, 15.578], [3.292, 9.461, 19.809], [2.314, 0.759, 19.69], [4.789, 7.608, 20.184], [6.171, 5.917, 22.043], [3.642, 2.419, 21.846], [1.25, 0.664, 23.858], [3.642, 5.921, 21.846], [5.815, 0.426, 16.481], [8.94, 4.168, 23.807], [6.005, 7.593, 18.539], [2.396, 5.915, 23.433], [6.5, 4.169, 23.857], [0.92, 9.416, 22.045], [1.295, 8.878, 15.609], [7.645, 5.917, 23.434], [2.395, 2.415, 23.433], [10.069, 4.222, 20.161], [7.644, 2.416, 23.434], [1.25, 4.166, 23.861], [3.691, 4.167, 23.801], [7.354, 6.026, 18.06], [6.614, 4.06, 16.444], [8.892, 2.419, 21.849], [6.157, 4.183, 18.391], [2.234, 7.624, 20.087], [3.692, 7.668, 23.804], [10.308, 7.665, 22.334], [5.059, 4.168, 22.329], [4.75, 0.71, 20.244], [2.204, 4.213, 19.996], [10.045, 2.531, 18.203], [3.413, 5.89, 19.738], [0.92, 5.915, 22.046], [4.719, 9.416, 18.392], [9.95, 5.898, 18.112], [7.529, 7.726, 19.898], [0.919, 2.416, 22.048], [6.004, 0.729, 18.676], [7.35, 2.235, 18.211], [2.084, 9.16, 18.142], [1.252, 7.665, 23.858], [2.397, 9.414, 23.432], [10.308, 4.165, 22.334], [4.819, 5.903, 18.219], [8.941, 7.668, 23.808], [8.941, 0.666, 23.806], [7.502, 0.547, 20.026], [8.752, 9.453, 19.671], [5.059, 0.669, 22.33], [9.808, 8.913, 15.671], [6.17, 9.418, 22.042], [10.02, 0.571, 20.079], [8.892, 5.92, 21.848], [4.778, 4.198, 20.169], [9.929, 9.147, 17.816], [2.056, 2.692, 14.294], [1.06, 0.806, 17.854], [7.989, 1.983, 15.64], [8.431, 2.699, 12.039], [1.773, 0.126, 14.309], [2.012, 5.97, 18.12], [4.102, 2.638, 15.878], [5.819, 8.191, 16.361], [2.683, 0.642, 16.355], [10.677, 4.11, 16.034], [3.901, 8.042, 12.504], [3.72, 9.75, 14.291], [1.663, 3.595, 11.752], [2.203, 2.81, 17.918], [8.568, 5.364, 16.187], [9.203, 7.167, 15.418], [3.56, 9.224, 16.361]]}, "run_times": ["melt and quench of 2 cells with the learned potential PET-MAD, 64 runs (162 atoms): 2,029 to 4,530 s each on 4 vCPUs (AMD EPYC, Intel Xeon).", "r²SCAN relaxation, 128 runs (162 atoms): 105 to 1,453 s each on 16 vCPUs (AMD EPYC, Intel Xeon).", "HSE06 single point, 4 runs (162 atoms): 361 to 460 s each on 16 vCPUs (AMD EPYC)."]}